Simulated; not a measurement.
{"material": "amorphous Zn₇₉In₂₁ oxide", "nominal_atomic_percent": {"In": 9.98, "O": 52.49, "Zn": 37.53}, "how_its_cells_were_made": "The learned potential PET-MAD-S 1.6 cooled 6 melts of about 100 atoms (starting temperature 2800 to 3200 K) at 61 to 180 K/ps, with its pressure corrected to DFT's, to 45% of their starting temperature, and then to 300 K in a few ps. VASP, in r²SCAN+rVV10 without spin, then relaxed each glass's atoms and volume at 0 K. Springs kept the hot anions from pairing. So fast a quench leaves more disorder than a real glass has, and the composition may really crystallise or unmix.", "cell": "Number 6 of 6. One cell's values scatter about the glass's.", "atoms_in_the_cell": {"In": 10, "O": 53, "Zn": 38}, "structure": {"method": "A learned potential's quench, last relaxed in r²SCAN+rVV10 by our DFT code.", "cubic_cell_side_angstrom": 10.8, "positions_angstrom": {"In": [[7.32, 2.44, 5.05], [3.05, 8.15, 0.6], [6.65, 8.94, 6.39], [0.76, 2.14, 8.82], [5.85, 4.81, 2.5], [0.85, 9.82, 9.0], [10.61, 4.35, 3.59], [2.25, 7.38, 6.39], [8.42, 7.05, 2.55], [0.08, 1.72, 0.98]], "O": [[3.63, 3.52, 6.49], [3.61, 8.52, 7.5], [8.12, 1.63, 7.12], [6.12, 7.04, 7.04], [9.5, 9.75, 9.21], [4.32, 5.31, 8.7], [10.45, 3.41, 7.58], [4.19, 0.43, 10.44], [9.41, 6.09, 4.12], [1.55, 8.57, 4.78], [9.16, 3.45, 4.95], [2.43, 3.3, 9.38], [9.97, 7.58, 1.04], [7.28, 2.09, 0.41], [9.67, 0.07, 1.37], [7.08, 10.28, 0.24], [3.38, 0.51, 7.66], [10.0, 3.32, 1.91], [10.73, 0.71, 4.78], [9.0, 6.28, 7.04], [1.14, 5.92, 3.32], [7.73, 5.25, 1.53], [9.68, 8.78, 3.4], [6.12, 10.07, 7.99], [1.96, 1.89, 2.01], [6.71, 3.07, 3.17], [6.62, 4.38, 6.04], [4.7, 8.26, 10.13], [7.56, 4.41, 9.11], [8.65, 9.44, 6.2], [3.86, 4.34, 3.2], [0.33, 0.56, 7.49], [5.58, 1.37, 5.65], [6.96, 8.46, 2.08], [2.5, 6.05, 0.7], [5.27, 9.36, 4.85], [10.14, 5.92, 9.74], [1.25, 3.23, 4.71], [2.79, 0.22, 4.87], [7.55, 7.18, 9.87], [9.73, 2.03, 9.91], [5.47, 2.5, 8.65], [6.39, 6.37, 3.82], [4.61, 0.88, 2.33], [3.78, 7.86, 2.58], [1.38, 5.69, 7.11], [1.45, 8.22, 10.1], [3.57, 6.22, 5.23], [4.88, 3.89, 0.73], [7.58, 0.41, 3.8], [1.33, 0.68, 10.29], [0.66, 8.68, 7.2], [1.89, 9.64, 1.79]], "Zn": [[8.46, 5.43, 10.59], [5.78, 0.86, 0.74], [9.29, 8.01, 10.03], [9.76, 7.98, 6.84], [2.94, 6.04, 2.76], [5.58, 0.37, 3.92], [3.52, 4.77, 10.46], [1.0, 10.25, 5.87], [2.79, 0.4, 0.96], [9.16, 0.04, 7.56], [6.5, 8.46, 0.08], [5.35, 4.02, 7.46], [8.59, 0.49, 10.4], [1.53, 1.46, 3.85], [2.76, 9.36, 3.52], [8.68, 2.99, 8.45], [7.4, 6.15, 8.2], [2.79, 4.43, 4.94], [4.43, 9.93, 8.96], [10.51, 5.34, 7.95], [10.54, 2.4, 5.88], [3.66, 1.7, 6.07], [3.89, 9.96, 6.23], [0.68, 6.52, 0.14], [3.87, 2.69, 2.19], [0.17, 7.43, 3.97], [6.25, 1.12, 7.56], [2.65, 4.53, 7.84], [4.68, 7.17, 8.46], [9.21, 10.35, 4.44], [3.71, 1.82, 9.14], [10.74, 9.27, 1.75], [8.11, 3.06, 1.85], [5.53, 8.06, 3.35], [8.35, 5.22, 5.51], [7.86, 10.28, 2.09], [6.26, 3.38, 10.21], [5.43, 5.92, 5.49]]}}, "density": {"method": "The volume that VASP's r²SCAN+rVV10 gave after the learned potential's quench.", "known_error": "It was 4% from the measured density (root mean square) in 45 oxide glasses and dense films.", "g_per_cm3": 5.91}, "thermal_conductivity": {"method": "Calculated by the harmonic theory of Allen and Feldman, in r²SCAN+rVV10 without spin, by our plane-wave PAW DFT code. That relaxed the cell's atoms again at its volume, to 0.003 eV/Å, and found its force constants by perturbation theory, at 500 eV and Γ. They were interpolated to 4×4×4 wavevectors, with the long-ranged forces of the Born charges. A mode's diffusivity sums its couplings to the others by the heat flux, and we gave that sum's delta function a Gaussian's standard deviation of 0.9 meV, which is four spacings of the lower half of the modes. The modes have Bose–Einstein statistics, and the structure is frozen at every temperature. Anharmonicity, the long free paths of sound waves, any electrons' heat and a film's interfaces are left out.", "known_error": "It usually reads low, and it failed its check on films. For about 55 bulk oxide glasses at room temperature, it gave a median 0.8 of the measured value, and 0.65 to 1.1 for eight in ten. About a quarter of those were measured as diffusivities, which we multiplied by our own heat capacities. For 19 oxide and nitride films the median was 0.8 too, but that range was 0.5 to 1.6, and it predicted the changes between one laboratory's films no better than assuming none. In–Zn and In–Ga–Zn oxides read 0.45 to 0.75, and no oxide of Hf or Zr could be checked. Other temperatures are nearly unchecked, and the cold values can be much lower still, as Si₃N₄'s was at 100 K.", "at_300_k_w_per_m_k": 0.786, "along_x_y_and_z_at_300_k_w_per_m_k": [0.783, 0.786, 0.789], "by_temperature_w_per_m_k": {"100 K": 0.481, "150 K": 0.608, "200 K": 0.692, "250 K": 0.748, "300 K": 0.786, "400 K": 0.831, "500 K": 0.855, "600 K": 0.869}}, "dielectric_response": {"method": "Perturbation theory in r²SCAN+rVV10 by our DFT code, on a shifted 2×2×2 mesh, with the ions' part from the harmonic modes at Γ. One soft mode can dominate that part in a cell.", "known_error": "These weren't themselves checked against measurements. In 356 oxide cells both constants were a median 2% above those of a method in VASP, whose static constant erred by about 25% against measured oxides. That one was 1.6 to 1.8 times too high for five of nine films with much La or Zr, and only 0.4 to 0.6 of the four highest measured constants, those of Nb₂O₅, SrTa₂O₆, LaLuO₃ and a bismuth borate.", "electronic_dielectric_constant": 4.51, "static_dielectric_constant": 14.7, "mean_born_charges_e": {"In": 3.12, "O": -2.1, "Zn": 2.11}}, "notes_on_the_results": {"remarks": ["1 of the 6 melts showed Bragg peaks at first, and ended amorphous only when cooled again, faster."]}, "run_times": ["r²SCAN+rVV10 relaxation, perturbation theory with a field and Allen–Feldman sums in our DFT code (101 atoms): 721 s on 16 vCPUs (AMD EPYC)."]}